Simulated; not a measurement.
{"formula": "AgTcH2F8", "space_group": "P-1", "property": "band gap", "method": {"name": "HSE06, without phonons or spin–orbit coupling", "program": "dft", "known_error": "In our one test on a magnet of a 4d or 5d metal HSE06's gap was about 2 eV wider than the measured one, and in 44 magnetic insulators of 3d metals it missed by 0.7 eV on average."}, "notes": ["The least direct gap is taken within one spin.", "Coordinates of k are in the reciprocal axes of the conventional cell.", "The remaining notes are on the crystal's structure and ground state.", "r²SCAN+rVV10 can choose the wrong magnetic order, or give one to a crystal that really has none."], "caution": "The crystal's structure or ground state is in some doubt; see the notes after the results.", "structure": {"cell": {"a": 4.628, "b": 4.744, "c": 7.135, "alpha": 93.92, "beta": 93.79, "gamma": 107.94}, "sites": [["Ag", "1a", 0, 0, 0], ["Tc", "1b", 0, 0, 0.5], ["H", "2i", 0.3119, 0.5515, 0.8337], ["F", "2i", 0.2161, 0.2173, 0.318], ["F", "2i", 0.2449, 0.76, 0.4989], ["F", "2i", 0.251, 0.2507, 0.7134], ["F", "2i", 0.3384, 0.7024, 0.9354]], "relaxed_in": "r²SCAN+rVV10", "starting_structure": "a calculated one from the Alexandria database"}, "values": {"band_gap_eV": 1.72, "gap_type": "indirect", "valence_top_at": "zone-boundary point k = (0.5, 0, 0)", "conduction_bottom_at": "zone-boundary point k = (−0.5, 0.5, 0.5)", "least_direct_gap_eV": 1.77, "least_direct_gap_at": "zone-boundary point k = (0.5, 0, 0)"}, "ground_state": {"method": "r²SCAN+rVV10", "program": "dft", "energy_above_hull_meV_per_atom": 38, "band_gap_eV": 0.29, "magnetic_order": "ferromagnetic", "kind_of_order_is_decided_in_this_method": false}, "notes_on_the_results": {"notes": ["Both edges belong to the majority spin.", "The remaining notes are on the crystal's structure and ground state.", "The magnetic order is undecided, since the lowest states are too close to rank with confidence.", "The gap depends on the order: in r²SCAN+rVV10 and on the same k-points, another state, with opposed spins and no net moment, has a gap that is 0.11 eV wider."]}, "run_times": {"this_property": ["HSE06 single point with band energies (12 atoms, 60 k-points, bands at 7 k-points, spin-polarised): 23 s on 16 vCPUs (AMD EPYC)."]}}